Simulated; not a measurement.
{"formula": "Ca2V3O8", "space_group": "C2/m", "property": "electronic permittivity and Born charges", "method": {"name": "HSE06 perturbation theory, with the ions held, on the structure from r²SCAN+U (U = 1 eV on V), in its magnetic order", "program": "dft", "known_error": "In our tests of HSE06 on 15 magnetic insulators, beside four in which it gave no value or didn't finish, the electronic permittivity was typically 6% from the measured one, and no crystal's mean error was much over 10%, except in two compounds of Eu, whose values were 20 and 51% too high."}, "notes": ["The indices and the reflectance, at normal incidence, hold well below the gap and above the vibrations, and the polarisability is by Clausius and Mossotti's relation. A single permittivity is a mean over directions, and the single index and the reflectance follow from the mean electronic permittivity. The principal indices are listed lowest first, and the birefringence is their spread.", "Tensors have x along a and y in the plane of a and b, and a Born tensor is that of the atom at its site's listed position, with a row for each direction of the field. An element's sites are numbered in the structure's order.", "The structure's stability wasn't tested in HSE06.", "The remaining notes are on the crystal's structure and ground state.", "r²SCAN+U can choose the wrong magnetic order, or give one to a crystal that really has none.", "A U can give moments to a compound with one d electron that really has none, as it does the metal SrVO₃, and VO₂, whose ions really pair."], "caution": "Some of these results are doubtful; see the notes after them.", "structure": {"cell": {"a": 11.136, "b": 6.189, "c": 4.872, "beta": 111.26}, "sites": [["Ca", "4i", 0.2758, 0, 0.8403], ["V", "2a", 0, 0, 0], ["V", "4h", 0, 0.2707, 0.5], ["O", "4i", 0.0996, 0, 0.3934], ["O", "4i", 0.3975, 0, 0.5455], ["O", "8j", 0.1039, 0.2183, 0.8866]], "relaxed_in": "r²SCAN+U (U = 1 eV on V)", "starting_structure": "a calculated one from the Materials Project"}, "values": {"electronic_permittivity": 4.33, "refractive_index": 2.08, "principal_refractive_indices": [1.843, 2.15, 2.232], "birefringence": 0.389, "reflectance_below_the_gap": 0.123, "electronic_polarisability_Å3_per_formula_unit": 19.7, "electronic_permittivity_tensor": [[3.42, 0, -0.18], [0, 4.62, 0], [-0.18, 0, 4.96]], "born_charges_e": [{"site": "Ca", "mean": 2.63, "tensor": [[3.16, 0, 0.33], [0, 2.14, 0], [0.75, 0, 2.6]]}, {"site": "V1", "mean": 4.97, "tensor": [[3.28, 0, -1.38], [0, 4.3, 0], [-2.05, 0, 7.34]]}, {"site": "V2", "mean": 4.43, "tensor": [[2.18, 0, -0.11], [0, 5.67, 0], [0.11, 0, 5.43]]}, {"site": "O1", "mean": -2.48, "tensor": [[-1.49, 0, 0.09], [0, -2.26, 0], [0.08, 0, -3.7]]}, {"site": "O2", "mean": -2.22, "tensor": [[-1.96, 0, 0.4], [0, -3.43, 0], [0.39, 0, -1.26]]}, {"site": "O3", "mean": -2.42, "tensor": [[-1.76, -0.48, -0.01], [-0.42, -2.14, 0.84], [-0.14, 0.53, -3.37]]}]}, "ground_state": {"method": "r²SCAN+U", "program": "dft", "energy_above_hull_meV_per_atom": 23, "magnetic_order": "ferromagnetic", "kind_of_order_is_decided_in_this_method": false}, "notes_on_the_results": {"notes": ["Where the gap without exact exchange is narrow or closed, as it is here, HSE06's electronic permittivity can be far off.", "The remaining notes are on the crystal's structure and ground state.", "The magnetic order is undecided, since the lowest states are too close to rank with confidence.", "The gap depends on the order: in r²SCAN+U and on the same k-points, another state, with opposed spins and no net moment, has a gap that is 0.08 eV wider."]}, "run_times": {"this_property": ["HSE06 single point (13 atoms, 60 k-points, spin-polarised): 2.2 min on 16 vCPUs (AMD EPYC).", "HSE06 DFPT permittivity and Born charges with their ground state (13 atoms, 60 k-points, spin-polarised): 13 min on 32 vCPUs (AMD EPYC).", "Together these used 7.4 vCPU-hours."]}}